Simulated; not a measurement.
{"formula": "Ag2CdO4", "space_group": "I4_1/a", "property": "point defect", "of": {"defect": "interstitial Ag"}, "method": {"name": "r²SCAN supercell at one k-point, searched from several starting structures in PBEsol, relaxed in VASP, given its energies by single points in our DFT code, corrected for its size, and set against HSE06's band edges", "program": "VASP 6.6.1 for the supercells' structures, with our DFT code for their energies, our DFT code for the band edges and the permittivity, and pydefect 0.10.1 for the correction", "known_error": "This sort of defect wasn't checked systematically, but donors' levels deeper than 0.1 eV were 0.4 eV from measured ones on average, and anion vacancies' 0.6 eV; formation energies were 0.5 eV off for Schottky and Frenkel pairs, nearly all in halides, and a like calculation of neutral oxygen vacancies was 0.8 eV off. All those tests but the oxygen vacancies' had VASP's energies for the supercells, and not our DFT code's. The cells weren't relaxed again in our DFT code, which would usually change the energies only slightly."}, "notes": ["Charges from +3 to +1 were calculated, in a supercell of 70 atoms whose images lie 10.0 Å apart. There, at one mean-value k-point, away from Γ, VASP relaxed ten defect structures with PBEsol, and then, with r²SCAN, the best at each charge that the defect held. A relaxation stops, often at its first step in the second functional, once it is predicted to gain under 4 meV more in the first or 8 meV in the second, and that gain is counted. One that runs out of steps may have up to 50 meV left. The size correction (after Kumagai and Oba) uses a static permittivity of 11.9 to 16.8 by axis.", "Each charge's spin was chosen at a k-point that splits degenerate levels, and in PBEsol unless another came close there, so a higher one may be the true one. Only its likeliest places were calculated, so a lower one may have been missed. Only the nearest neighbours are listed, so longer bonds may be left out.", "The remaining notes are on the crystal's structure and ground state.", "The gap of an oxide of Zn, Cd, In or tetravalent Sn in r²SCAN is often half the real one."], "caution": "Some of these results are doubtful; see the notes after them.", "structure": {"origin_choice": 2, "cell": {"a": 5.874, "c": 10.033}, "sites": [["Ag", "8c", 0, 0, 0], ["Cd", "4b", 0, 0.25, 0.625], ["O", "16f", 0.1541, 0.0503, 0.8245]], "relaxed_in": "r²SCAN", "starting_structure": "a guess, made by putting other elements into another crystal's structure, and relaxing or resizing it with learned potentials"}, "values": {"host_band_gap_eV": 2.15, "stable_charges": null, "transition_levels": [{"charges": "+2/+1", "above_valence_band_eV": null, "below_conduction_band_eV": null}, {"charges": "+1/0", "above_valence_band_eV": null, "below_conduction_band_eV": null}], "formation_energy_with_fermi_level_at_valence_band_top_eV": {"+2": null, "+1": 0.91, "0": null}, "formation_energy_with_fermi_level_in_mid_gap_eV": 1.99, "growth_for_these_energies": {"chemical_potentials_from_elements_at_0_K_eV": {"Ag": -0.17}, "in_equilibrium_with": ["solid AgO from the Materials Project", "solid CdO from the Materials Project"]}, "unpaired_electrons": {"+2": 1, "+1": 0, "0": 1}}, "ground_state": {"method": "r²SCAN", "program": "our DFT code", "energy_above_hull_meV_per_atom": 0, "magnetic_order": "none"}, "notes_on_the_results": {"notes": ["Aligned by the mean electrostatic potential, HSE06's valence-band top lies 0.87 eV below r²SCAN's, and its conduction-band bottom 0.21 eV above r²SCAN's, whose gap is 1.08 eV with the supercell's settings. Unless it is said below, a deep level stays put while those edges move, so its depth changes by that edge's shift.", "The formation energies and levels are from single points in our DFT code with r²SCAN, at the same k-point, on the structures that VASP relaxed: the perfect cell's and the defect's at charges of +3, +2 and +1, and also as the trapped electron distorts it. The elements' energies are our DFT code's too, as the chemical potentials are. The structures, the spins, the orbitals that decide which states count and the relaxation that follows a capture are VASP's. So are r²SCAN's own gap and band edges above.", "It isn't known whether the defect can turn negative.", "At a charge of +2, with one unpaired electron, it has 2 O at 1.95 Å. At a charge of +1, it has 3 O at 2.00 to 2.29 Å. At a charge of 0 the defect has the localised electron. 29% of its orbital is on one Ag, with 42% in all on four O nearby. The Ag's 4 bonds to O, of 1.98 to 2.02 Å, lengthen by between 0.10 and 0.14 Å.", "By these energies the crystal can't form from O₂ at 1000 K and 1 bar (−1.10 eV for O), so the growth that needs the least of that gas is taken, whether or not it is the best. From its element at 0 K, whatever else that would form, it costs 0.17 eV less.", "The following capture's numbers are only for information, and aren't settled, since the energy of one of its two charges isn't. At a charge of +2 the defect can capture an electron from the conduction-band bottom, which frees 1.19 eV. The atoms then move, by 8.3 amu^½ Å in mass-weighted distance, and give 0.20 eV to phonons, so the emission peaks at 0.98 eV. Of that relaxation, 0.07 eV is the correction for the cell's size, mostly for the ions' polarisation beyond it. The motion and its forces are only those within the cell. By the forces that set off that motion, the phonons' mean energy is 34 meV. That makes the band 0.20 eV wide at half its height in the cold, and 0.26 eV at 300 K. The classical barrier to capture and the Huang–Rhys factor are too sensitive to the small forces that were left on the initial structure to be given. Any error in HSE06's gap passes into these energies. Stiff modes rule the phonons' mean energy, and far softer ones the atoms' motion, so a Huang–Rhys factor made from that energy couldn't be trusted. This isn't the light of a transition within Ag's own d or f shells, which wasn't calculated. In our tests in GaN, this method's emission peaks were 0.15 to 0.9 eV too low.", "Where Ag has a partly filled d or f shell, its levels are less sure, since r²SCAN misplaces such a shell. No run was made at a negative charge, since the search stops where PBEsol shows no level of the defect's own for more electrons, so such a state isn't ruled out.", "This method gives each carrier all of its band edge's move from r²SCAN to HSE06, or none of it, though a carrier may really take a part. Carriers that several atoms near the defect share are given none, which may leave the calculated state too low at a charge of +2. Carriers in a wide orbital are given all of it, which raises the calculated state by 1.7 eV at a charge of +3, and may be too much. So the energy at a charge of +3 or +2 turns on that, and isn't settled. That leaves the list of stable charges and the level (+2/+1) unsettled.", "At a charge of 0 the electron is loosely trapped. In our tests such ones came out up to 1.1 eV deeper than in HSE06, so that charge's energy and levels aren't settled.", "These numbers aren't settled, and are only for information. The charges that came out stable are +2, +1 and 0. With the Fermi level at the valence-band top, the formation energy came out at 1.32 eV at a charge of +3, −0.05 eV at +2 and 3.00 eV at 0. A localised carrier's energy is from an orbital of the distorted cell without it, and moves with its band edge from r²SCAN to HSE06. Counted from the valence-band top, the runs put the level (+2/+1) at 0.96 eV and the level (+1/0) at 2.09 eV."]}, "run_times": {"this_property": ["Our DFT code, r²SCAN single point, 6 runs: from 5 s (14 atoms, 4×4×4 k-mesh) to 63 s (71 atoms, 1 k-point, charged cell) on 4 vCPUs, summing to 3.2 min.", "Our DFT code, HSE06 single point with band energies (14 atoms, 5×5×5 k-mesh, bands at 2 k-points): 81 s on 16 vCPUs (AMD EPYC).", "Our DFT code, r²SCAN single point with band energies, 2 runs (14 atoms, 5×5×5 k-mesh): 9 s (bands at 4 k-points) and 13 s (bands at 15 k-points) on 4 vCPUs.", "Our DFT code, r²SCAN DFPT Γ-point phonons, permittivity and Born charges with their ground state (14 atoms, 128 k-points, further k-points of its own for the field's response): 59 s on 16 vCPUs (AMD EPYC).", "pydefect, finite-size charge corrections, 20 runs: 2 to 4 s each on 4 vCPUs, summing to 46 s.", "Its runs, timed or not, include those on the perfect crystal, and any on an element, but not those behind its hull of competing phases."]}}